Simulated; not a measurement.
{"formula": "Sr3CaFe4O12", "space_group": "Amm2", "property": "magnetic moments under pressure", "method": {"name": "r²SCAN+U (U = 2.5 eV on Fe), from cells of slightly less and more volume with the shape and atoms relaxed, at 0 K", "program": "dft", "known_error": "In our tests of r²SCAN on three strongly magnetic metals, the net moment's fall with pressure was within 12% of the measured one in two of them, but three times too small in YFe₂, and in 29 crystals whose d ln m/d ln V was 1 or more, another meta-GGA found no magnetic order in half, and typically differed by a factor of two in the rest."}, "notes": ["The remaining notes are on the crystal's structure and ground state.", "r²SCAN+U can choose the wrong magnetic order, or give one to a crystal that really has none."], "caution": "The crystal's structure or ground state is in some doubt; see the notes after the results.", "values": {"log_moment_slope_with_log_volume": 0.25, "hydrostatic_bulk_modulus_GPa": 166}, "structure": {"cell": {"a": 7.655, "b": 7.648, "c": 7.69}, "sites": [["Sr", "2a", 0, 0, 0.0018], ["Sr", "2a", 0, 0, 0.5], ["Sr", "2b", 0.5, 0, 0.5038], ["Ca", "2b", 0.5, 0, 0.0079], ["Fe", "8f", 0.2518, 0.25, 0.7528], ["O", "4c", 0.2315, 0, 0.2484], ["O", "4c", 0.2771, 0, 0.7633], ["O", "4d", 0, 0.2301, 0.7519], ["O", "4e", 0.5, 0.2238, 0.2462], ["O", "8f", 0.2529, 0.2464, 0.5026]], "relaxed_in": "r²SCAN+U (U = 2.5 eV on Fe)", "starting_structure": "a calculated one from the Alexandria database"}, "ground_state": {"method": "r²SCAN+U", "program": "dft", "energy_above_hull_meV_per_atom": 12, "magnetic_order": "ferromagnetic"}, "notes_on_the_results": {"notes": ["With 2% less and more volume (steps of 0.02 in ln V), and the shape and atoms relaxed, in the same magnetic order, the pressure changes by +3.47 and −3.16 GPa, which is a bulk modulus of 166 GPa. Each 1% of volume changes a by 0.34%, b by 0.34% and c by 0.31%.", "The integral of the spin density's size, which is 0.85 μB per atom, changes by −0.49% when squeezed and by +0.50% when stretched, so d ln m/d ln V is 0.25. The net moment doesn't change.", "The remaining notes are on the crystal's structure and ground state.", "The crystal comes out as a metal with its U, which suits insulators: a U favours moments, and an order of charges or orbitals that would open a gap can be missed."]}, "run_times": {"this_property": ["r²SCAN+U relaxation in a fixed cell, 6 runs (20 atoms, 392 k-points, spin-polarised): from 69 s (1 step) to 3.3 min (5 steps) on 16 vCPUs (Intel Xeon), summing to 13 min."]}}